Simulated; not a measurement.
{"formula": "Ag2ZnGeSe4", "space_group": "I-4", "property": "point defect", "of": {"defect": "Se vacancy"}, "method": {"name": "DD-RSH-CAM supercell at one k-point, with the atoms held where r²SCAN left them after a search in PBEsol, and corrected for its size", "program": "VASP 6.6.1, with our DFT code for the band gap and the permittivities, and pydefect 0.10.1 for the correction", "known_error": "Seven anion vacancies' levels were 0.2 eV from measured ones on average."}, "notes": ["Charges from +2 to 0 were calculated, in a supercell of 48 atoms whose images lie 11.0 Å apart. There, at one mean-value k-point, away from Γ, VASP relaxed seven defect structures with PBEsol, and then, with r²SCAN, the best at each charge that the defect held. A relaxation stops, often at its first step in the second functional, once it is predicted to gain under 4 meV more in the first or 8 meV in the second, and that gain is counted. One that runs out of steps may have up to 50 meV left. The size correction (after Kumagai and Oba) uses a static permittivity of 11.1 to 11.2 by axis.", "The remaining notes are on the crystal's structure and ground state.", "r²SCAN puts Cu's and Ag's filled d levels too high, so such a compound's gap is typically 0.6 to 1.1 eV too narrow, and can close."], "caution": "Some of these results are doubtful; see the notes after them.", "structure": {"cell": {"a": 6.005, "c": 11.012}, "sites": [["Ag", "2a", 0, 0, 0], ["Ag", "2c", 0, 0.5, 0.25], ["Zn", "2b", 0, 0, 0.5], ["Ge", "2d", 0, 0.5, 0.75], ["Se", "8g", 0.2171, 0.2576, 0.6261]], "relaxed_in": "r²SCAN", "starting_structure": "a guess, made by putting other elements into another crystal's structure, and relaxing or resizing it with learned potentials"}, "values": {"host_band_gap_eV": 1.67, "stable_charges": [2, 0], "further_charges_may_be_stable": true, "transition_levels": [{"charges": "+2/0", "above_valence_band_eV": 0.63, "below_conduction_band_eV": 1.04}]}, "ground_state": {"method": "r²SCAN", "program": "our DFT code", "energy_above_hull_meV_per_atom": 0, "magnetic_order": "none"}, "notes_on_the_results": {"notes": ["VASP then ran DD-RSH-CAM on three of the defect's structures and on the perfect cell, with the atoms held. Those are the states that were stable in r²SCAN or might become so, and the hybrid hasn't tested any other charge. The valence-band top is the perfect cell's highest level, moved by r²SCAN's step from its k-point to the true top, and the gap of 1.7 eV is DD-RSH-CAM's by our DFT code. DD-RSH-CAM's share of exact exchange falls from 100% at short range to 12% at long range, which is the inverse of the crystal's electronic permittivity, and is half way between at 0.4 Å.", "As the Fermi level rises through the gap, the defect's charge goes from +2 to 0. (+2/0) lies 0.63 eV above the valence-band top and 1.04 eV below the conduction-band bottom. It takes more than one electron at once, but there the charge +1 lies 0.02 eV higher, so near that a negative U isn't shown. No negative state was found to be stable in the gap.", "Counting from the valence-band top, the study from r²SCAN's energies, in HSE06's gap of 1.3 eV, has (+2/+1) at 0.31 eV; (+1/0) at 0.36 eV. That puts (+2/+1) 0.95 eV and (+1/0) 0.90 eV below HSE06's conduction-band bottom. Not all of that study's levels are settled.", "At a charge of +2, its nearest Ge (at first 2.38 Å away) moves about 0.95 Å outwards, its nearest Zn (at first 2.45 Å away) moves about 0.75 Å outwards, and its 2 nearest Ag (at first 2.63 to 2.67 Å away) move about 0.75 Å outwards. At a charge of 0, its nearest Ge (at first 2.38 Å away) moves about 0.55 Å inwards, its nearest Zn (at first 2.45 Å away) moves about 0.65 Å outwards, and its 2 nearest Ag (at first 2.63 to 2.67 Å away) move about 0.65 Å outwards.", "At a charge of +1, DD-RSH-CAM leaves a force of 0.8 eV/Å, net of any in the perfect cell, on an atom of a localised state that misses being stable by 0.02 eV, so that state might gain up to some tenths of an eV by relaxing.", "No run was made at a negative charge, since the search stops where PBEsol shows no level of the defect's own for more electrons, so such a state isn't ruled out."]}, "run_times": {"this_property": ["Our DFT code, r²SCAN DFPT permittivity and Born charges with their ground state (8 atoms, 200 k-points, further k-points of its own for the field's response): 61 s on 16 vCPUs (AMD EPYC).", "Our DFT code, RPA@r²SCAN dielectric matrix at one q-point with its ground state (8 atoms, 4 k-points, 828 empty bands, 150 eV screening cutoff): 18 s on 16 vCPUs (AMD EPYC).", "Our DFT code, DD-RSH-CAM single point (8 atoms, 75 k-points): 95 s on 16 vCPUs (Intel Xeon).", "Our DFT code, DD-RSH-CAM's screened stand-in single point with band energies (8 atoms, 75 k-points, bands at 2 k-points): 90 s on 16 vCPUs (AMD EPYC).", "Our DFT code, r²SCAN single point (8 atoms, 4×4×4 k-mesh): 9 s on 4 vCPUs (AMD EPYC).", "Our DFT code, HSE06 single point with band energies (8 atoms, 75 k-points, bands at 2 k-points): 84 s on 16 vCPUs (AMD EPYC).", "Our DFT code, r²SCAN single point with band energies (8 atoms, 5×5×5 k-mesh, bands at 4 k-points): 14 s on 4 vCPUs (AMD EPYC).", "Our DFT code, r²SCAN DFPT Γ-point phonons, permittivity and Born charges with their ground state (8 atoms, 200 k-points, further k-points of its own for the field's response): 1.9 min on 16 vCPUs (AMD EPYC).", "pydefect, finite-size charge corrections, 8 runs: 2 to 3 s each on 4 vCPUs, summing to 18 s.", "Its runs, timed or not, include those on the perfect crystal, and the semilocal search for the defect's structures."]}}